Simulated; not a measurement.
{"formula": "CaSb3", "space_group": "P-1", "property": "orbital make-up of the electronic states", "method": {"name": "r²SCAN+rVV10, with Löwdin's projections of the states", "program": "our DFT code", "known_error": "In our tests on 61 crystals, our DFT code and VASP agreed within 0.05 eV on a centre and 1 point on a share nine times in ten, but another choice of orbitals often changes a share by 10 to 60% of itself, and typically moves a centre by 0.1 eV, or by 0.3 for an early metal's d and 0.7 for a metal's p."}, "notes": ["Our DFT code projects the states on free atoms' orbitals, made orthogonal by Löwdin's method, and our own script averages over energy, so counts and shares are approximate.", "A shell's centre is the mean energy of the middle 80% of its filled states, over all its element's atoms, and its marks are the means around their 10% and 90% points. Its count includes its share of the bonds, so a formally empty shell has one too.", "Energies are from the Fermi level, and states are counted down to −17 eV. A shell may have gaps between its marks, so its centre is a mean and needn't be a level. Weight in a distant band can pull a mark far out, and the centre too.", "Densities of states are of both spins, and are converged to about 5%, except beside narrow peaks and in dips. Those at the Fermi level are averaged over about 0.1 eV, so beside a steep edge they take in its tail.", "The rest of the states lies in shells that aren't named, such as most elements' outer s, or in no orbital, as between the atoms. Most metals' empty p shells aren't projected on, so their neighbours' counts and shares take in part of that weight.", "The empty d shell of Ca is projected on for the shares, and not for the counts.", "The d shell of Ca is wide enough to take in part of the neighbours' states, so its weight at the Fermi level can be too high.", "These states are calculated without spin–orbit coupling, which would split Sb 5p."], "caution": "The crystal's structure or ground state is in some doubt; see the notes after the results.", "structure": {"cell": {"a": 6.346, "b": 6.401, "c": 6.418, "alpha": 81.65, "beta": 70.11, "gamma": 77.24}, "sites": [["Ca", "2i", 0.1638, 0.1987, 0.0858], ["Sb", "2i", 0.2582, 0.0779, 0.5622], ["Sb", "2i", 0.264, 0.5262, 0.5307], ["Sb", "2i", 0.3067, 0.6666, 0.0788]], "relaxed_in": "r²SCAN+rVV10", "starting_structure": "a calculated one, made by putting other elements into a structure from the Materials Project or the Crystallography Open Database and relaxing it with the learned potential PET-OMat"}, "values": {"filled_shells": {"Sb 5s": {"electrons_per_atom": 1.8, "centre_eV": -9.1, "lower_mark_eV": -11.6, "upper_mark_eV": -4.7}, "Sb 5p": {"electrons_per_atom": 3.6, "centre_eV": -2.63, "lower_mark_eV": -6.6, "upper_mark_eV": -0.7}}, "states_at_the_fermi_level_per_eV_per_atom": 0.046, "mean_states_per_eV_per_atom_in_ranges_from_the_fermi_level": {"−1.5 to 0 eV": 0.55, "−0.3 to 0 eV": 0.21, "0 to 0.3 eV": 0.032, "0 to 1.5 eV": 0.32}, "shares_at_the_fermi_level_percent": {"Sb 5p": 78, "Ca 3d": 13, "Sb 5s": 3, "the rest": 5}, "states_at_the_fermi_level_per_eV_per_atom_of_its_element": {"Ca 3d": 0.024, "Sb 5s": 0.002, "Sb 5p": 0.048}}, "ground_state": {"method": "r²SCAN+rVV10", "program": "our DFT code", "energy_above_hull_meV_per_atom": 15, "magnetic_order": "none"}, "notes_on_the_results": {"notes": ["Within 1.5 eV of the Fermi level the density of states, per eV and atom and averaged over about 0.1 eV, is highest (0.84) at −1.35 eV. Within 1.5 eV of the Fermi level it is lowest (0.026) at +0.10 eV.", "The remaining notes are on the crystal's structure and ground state.", "Learned potentials relaxed some other structures of this formula and put them higher, and DFT didn't calculate them, so one may still be lower.", "The ground state's bands, in r²SCAN+rVV10, touch or overlap only slightly, and that functional can close a real gap."]}, "run_times": {"this_property": ["Our DFT code, r²SCAN+rVV10 single point with density of states, 2 runs (8 atoms, 6×6×6 k-mesh, 11×11×11 k-mesh for the density of states): 75 s to 2.2 min each on 16 vCPUs (Intel Xeon).", "Of these, the runs added for the analysis of the shells (methods run: r²SCAN+rVV10) used 35 vCPU-minutes.", "Of these, the runs added for the analysis of the Fermi level (methods run: r²SCAN+rVV10) used 20 vCPU-minutes.", "A calculation may also rest on runs that weren't added for it."]}}